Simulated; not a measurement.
{"formula": "Sr2Cu2TeSeF2", "space_group": "P4mm", "property": "refractive index and optical absorption", "method": {"name": "r²SCAN by independent particles, moved to HSE06's gap, without excitons, local fields, phonons or spin–orbit coupling", "program": "dft", "known_error": "In our tests on 54 crystals with direct gaps over 1.2 eV, it missed the refractive index measured below the gap by 3% on average, while Abbe numbers were about a quarter too high, and absorption near the edge was often only half the measured."}, "notes": ["If p, d or f levels of Te form a band edge, spin–orbit coupling mixes them, which can shrink the spread between polarisations.", "The onsets share the error of HSE06's gap. In our tests on 80 compounds of Cu or Ag, HSE06 missed the measured gap by 0.35 eV on average, and was usually too narrow.", "The remaining notes are on the crystal's structure and ground state.", "r²SCAN puts Cu's and Ag's filled d levels too high, so such a compound's gap is typically 0.6 to 1.1 eV too narrow, and can close.", "With spin–orbit coupling a gap in r²SCAN is usually too narrow, so it needn't be nearer the real one than the gap without."], "caution": "Some of these results are doubtful; see the notes after them.", "structure": {"cell": {"a": 4.143, "c": 9.048}, "sites": [["Sr", "1a", 0, 0, 0], ["Sr", "1b", 0.5, 0.5, 0.3057], ["Cu", "2c", 0.5, 0, 0.6789], ["Te", "1a", 0, 0, 0.4965], ["Se", "1b", 0.5, 0.5, 0.8386], ["F", "2c", 0.5, 0, 0.1547]], "relaxed_in": "r²SCAN", "starting_structure": "a calculated one from the Open Quantum Materials Database"}, "values": {"refractive_index_at_long_wavelengths": 2.4, "electronic_permittivity": 5.76, "refractive_index_at_589_nm": 2.59, "refractive_index_at_589_nm_by_polarisation": {"across c": 2.66, "along c": 2.44}, "birefringence_at_long_wavelengths": 0.134, "birefringence_at_589_nm": 0.217, "abbe_number": null, "onset_of_direct_absorption_at_1_per_μm_eV": 2.37, "onset_above_band_gap_eV": 0.09, "onset_of_direct_absorption_at_10_per_μm_eV": 3.52, "direct_absorption_at_589_nm_per_μm": 0, "efficiency_of_an_ideal_solar_cell_0.5_μm_thick_by_direct_absorption_percent": 13.8}, "ground_state": {"method": "r²SCAN", "program": "dft", "energy_above_hull_meV_per_atom": 31, "magnetic_order": "none"}, "notes_on_the_results": {"notes": ["Every transition is moved up by 0.59 eV, which makes the least direct gap 2.28 eV, as in HSE06. That is also its band gap.", "The transition across r²SCAN's least direct gap, at Γ, is allowed: its Kane energy 2|p|²/m is 1.52 eV, as a mean over polarisations (2.3 across c and 0.00 along c). That is summed over the 2 transitions within about 0.03 eV of the lowest.", "Some polarisation reaches 1 per μm at 2.32 eV, and at 3.15 eV all of them do, a spread of 0.84 eV. By axis, it is first reached at 2.32 eV across c and 3.15 eV along c.", "Up to 9 eV, the mean ε₂, smoothed, has peaks of 9.9 at 5.2 eV and 9.0 at 7.0 eV.", "The mean index rises by 0.1605 from 656 to 486 nm, for an Abbe number of 9.9, which doesn't count, since the crystal absorbs at or near those wavelengths.", "Sunlight (AM1.5G) offers 9.3 mA/cm² above the band gap of 2.28 eV, of which a film 500 nm thick on a mirror, with no reflection at its front, absorbs 7.6. With only the radiative loss of a perfect absorber with that gap, a film's efficiency would be 13.8%.", "Spin–orbit coupling, which is left out, narrows the least direct gap by 0.17 eV, and may move the onsets by as much."]}, "run_times": {"this_property": ["HSE06 single point (8 atoms, 64 k-points): 13 s on 16 vCPUs (AMD EPYC).", "r²SCAN single point with independent-particle optics, 2 runs (8 atoms, 100 k-points): 15 s (1 k-point for the optics, 24 empty bands) and 3.5 min (41 empty bands) on 4 vCPUs (AMD EPYC).", "Together these used 18 vCPU-minutes."]}}